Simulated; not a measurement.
{"film": "amorphous In–Zn oxide (In:Zn = 1:5)", "defect": "an oxygen vacancy", "method": "Plane-wave PAW DFT in VASP 6.6.1, with the potentials In_d, Ga_d_GW, Zn, O and H, at 450 eV, in a periodic amorphous cell of about 72 metal atoms, made self-consistent at the one k-point (¼, ¼, ¼). Each run begins with a rough one in PBEsol, which in a charged cell gives a BRMIX warning, as it starts from neutral atoms. Every run is a single point at a structure that r²SCAN relaxed in our DFT code, in a cell that a learned potential had quenched. A defect's structure is a minimum from a search about one site. It needn't be the lowest there, nor its charge the stable one. The cell has one defect for about 100 O, and a uniform background cancels any charge. Its O are matched to the perfect film's by the least movement, which also names any vacant site, and a distance from the defect is from the nearest of that site and its H. r²SCAN and LAK are meta-GGAs, and HSE06 is a screened hybrid. A quadrupole coupling, as NMR sees it, is C_Q = eQV_zz/h, where V_zz is the largest principal value in size of the electric field gradient at the nucleus, with the atoms at rest and no spin. η is that tensor's asymmetry, from 0 to 1, and near 1 the sign of C_Q means little. Q is 2.85783 for ²H, −25.58 for ¹⁷O, 772 for ¹¹⁵In, 107 for ⁷¹Ga and 122 for ⁶⁷Zn, in mb (Pyykkö, Mol. Phys. 116, 1328, 2018), the last good to 8%. The cores are frozen, so their polarisation is left out. The atoms described are any H, any hydroxyl's O, the nearest metal to any H on metal and, where electrons are trapped, the nearby metal or pair of metals whose spheres gain most s electrons in r²SCAN. Beside an H, those must also match the metals that hold the electrons in our DFT code. If that leaves no O or no metal, the most changed one is added, which is that within 4 Å whose 1s level the defect moves most, up or down. In, Ga and Zn count as bonded to O within 2.65, 2.35 and 2.5 Å, and to H within 2.45, 2.2 and 2.25, and H to O within 1.3.", "film's_making": "The film is modelled by 6 cubic, periodic and stoichiometric cells of 150 atoms, with no surface and no hydrogen of their own. A learned potential cooled each from a melt, at 30 K/ps from 1,900 to 700 K, at no pressure. Most compositions were cooled more slowly, but those like this one then tend to crystallise. 2 more of this film's cells were dropped for beginning to crystallise. r²SCAN relaxed the cells to zero pressure, though a cube keeps a shear stress of about 1 GPa, and aged them: it put a vacancy (neutral, and +2) or a proton at each O, or a hydride beside each metal atom, relaxed, undid that and relaxed again, and kept any form that was over 0.04 eV lower with no O–O or metal–metal bond. A wider search can still find lower ones. A sputtered or ALD film isn't made so, and its structure may differ.", "known_errors": "Against PySCF's r²SCAN with all electrons in 11 small molecules, the gradients at In, Ga and Zn were on average 10 to 12% too small with the usual potentials, and 2 to 4% with semicore ones, which free the next s and p shells. With either they were about 4% too small at O, and 3% too large at H. In four cells of amorphous InGaZnO₄, semicore potentials raised In's by 10%, Ga's by 9% and Zn's by 4%. No value here is corrected for that. In five defects' cells with the usual potentials, a cutoff of 600 eV or four k-points moved an element's in r²SCAN by under 1% on average. No larger cell was tried, and no second code has repeated a film.", "lab_check": "Against seven measured couplings of Zn, Ga and O in crystalline oxides and hydroxides, r²SCAN's median miss was 20%, which misses our bar of 15%, LAK's 20% and HSE06's 18%. r²SCAN's were 20 to 26% too small at three Ga, 43% at the one Zn, and up to 17% too large at three O. With semicore potentials, which we tried afterwards, its median miss was 18%. We found none at In or H, or in a film.", "series": "Quadrupole couplings: oxygen vacancies in amorphous In–Zn oxide (In:Zn = 1:5)", "cell": {"name": "cell 4, site 115", "atoms_with_no_defect": "In12 Zn60 O78", "side_Å": 12.29, "film's_density_g/cm³": 5.92}, "charge": "+2", "metals_about_the_vacant_site_in_the_perfect_film": "Zn4", "atoms_within_4_Å_of_the_defect_or_described_below,_by_their_numbers_in_this_cell,_xyz_in_Å": "the vacant site: 0.00 0.00 0.00; O 119: 1.00 1.11 0.71; Zn 48: 1.13 -0.86 1.28; Zn 68: 1.27 1.42 -1.15; Zn 18: -1.61 1.20 -1.46; Zn 27: -0.61 1.85 1.58; O 113: 0.02 0.69 -2.43; O 116: -1.52 2.45 -0.09; O 106: -0.16 -2.18 1.96; O 98: 2.39 -1.77 -0.03; O 143: -0.89 -2.46 -1.47; O 115: -1.78 0.67 2.56; Zn 37: -0.57 -3.26 0.27; Zn 35: 2.51 -1.46 -1.86; Zn 61: -0.92 -0.89 3.26; O 103: -2.74 -0.09 -2.22; In 1: -0.51 -1.40 -3.25; O 91: 2.71 -0.27 2.35; Zn 31: -2.77 -1.94 -1.43; Zn 12: -3.34 -0.02 1.64; In 0: 2.90 1.78 1.75; O 130: -3.60 -1.37 0.22", "nuclei": [{"nucleus": "¹⁷O of atom 119", "is": "the most changed O within 4 Å", "neighbours_(and_how_many_O_each_metal_has)": "Zn at 1.91 Å (3 O), Zn at 1.98 Å (4 O), Zn at 2.05 Å (4 O), In at 2.27 Å (5 O)", "from_the_defect_Å": 1.65, "in_the_perfect_film": "Zn at 1.96 Å (4 O), Zn at 1.97 Å (4 O), Zn at 2.09 Å (5 O), In at 2.10 Å (5 O)", "moved_from_there_Å": 1.29, "in_the_perfect_film_in_r²SCAN": {"C_Q_MHz": 3.15, "η": 0.92}, "C_Q_MHz": {"r²SCAN": 1.88, "LAK": 1.92, "HSE06": -1.84}, "η": {"r²SCAN": 0.97, "LAK": 0.85, "HSE06": 0.97}}, {"nucleus": "⁶⁷Zn of atom 18", "is": "the most changed metal within 4 Å", "neighbours": "O at 1.86, 1.87 and 1.97 Å; nearest metal Zn at 2.91 Å", "from_the_defect_Å": 2.49, "in_the_perfect_film": "O at 1.91, 1.92, 2.01 and 2.03 Å; nearest metal Zn at 2.68 Å", "moved_from_there_Å": 0.52, "in_the_perfect_film_in_r²SCAN": {"C_Q_MHz": 25.9, "η": 0.74}, "C_Q_MHz": {"r²SCAN": 51.7, "LAK": 52.6, "HSE06": 52.7}, "η": {"r²SCAN": 0.5, "LAK": 0.48, "HSE06": 0.55}}], "other_atoms_within_4_Å": {"columns": "the atom (and its neighbours), its distance from the defect in Å, C_Q in MHz in the perfect film in r²SCAN, the same here in r²SCAN, LAK and HSE06, and η here in r²SCAN", "rows": ["Zn 48 (4 O) 1.92 16.7 -17.2 -17.6 -18.1 0.31", "Zn 68 (3 O, was 4 O) 2.22 46.8 54.6 55.8 55.2 0.16", "Zn 27 (4 O) 2.51 -25.2 -16.2 -16.6 -16.9 0.71", "O 113 (In2Zn2) 2.53 2.32 1.71 1.67 -1.80 0.99", "O 116 (InZn3) 2.89 2.57 -2.76 -2.66 2.81 0.93", "O 106 (Zn4) 2.94 3.30 3.77 3.54 3.89 0.28", "O 98 (Zn4) 2.97 -2.71 -2.27 -2.24 -2.30 0.53", "O 143 (InZn3) 3.00 -3.46 -3.70 -3.42 -3.94 0.14", "O 115 (Zn4) 3.19 -1.95 -2.03 -1.98 -2.06 0.56", "Zn 37 (4 O) 3.32 -8.5 -7.5 -7.7 -7.8 0.35", "Zn 35 (3 O) 3.45 52.4 52.9 53.8 53.8 0.41", "Zn 61 (4 O) 3.51 16.3 16.6 16.9 17.1 0.09", "O 103 (Zn4) 3.53 1.03 -2.01 -1.96 -2.00 0.79", "In 1 (5 O) 3.58 -128 -167 -166 -177 0.56", "O 91 (InZn3) 3.59 -2.29 -2.18 -2.11 -2.31 0.89", "Zn 31 (4 O) 3.67 -16.5 17.6 17.8 17.9 0.94", "Zn 12 (4 O) 3.73 21.4 22.3 22.9 22.8 0.21", "In 0 (5 O) 3.83 -153 359 356 378 0.28", "O 130 (Zn4) 3.86 4.31 4.07 3.83 4.18 0.11"]}, "run_times": ["r²SCAN ground state, with core levels and field gradients, in VASP, 2 runs (149 to 150 atoms): 481 to 872 s each on 16 vCPUs (AMD EPYC).", "LAK ground state, with core levels and field gradients, in VASP (149 atoms): 463 s on 16 vCPUs (Intel Xeon).", "HSE06 ground state, with core levels and field gradients, in VASP (149 atoms): 2,147 s on 16 vCPUs (AMD EPYC)."]}